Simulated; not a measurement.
{"formula": "CrZrF6", "space_group": "I4/mmm", "property": "orbital make-up of the electronic states", "method": {"name": "r²SCAN+U (U = 1 eV on Cr), with Löwdin's projections of the states", "program": "our DFT code", "known_error": "In our tests on eleven compounds of Cr to Ni, VASP's U, which acts on other orbitals than our DFT code's, gave the d states 1 to 9 points more of the valence edge, in one made the lowest empty state another band's, and moved the d states' centre up by up to 0.4 eV and the anion's p down by up to 0.6 in the five where those were compared, while another choice of orbitals often changes a share by 10 to 60% of itself."}, "notes": ["Our DFT code projects the states on free atoms' orbitals, made orthogonal by Löwdin's method, and our own script averages over energy, so counts and shares are approximate.", "A shell's centre is the mean energy of the middle 80% of its filled states, over all its element's atoms, and its marks are the means around their 10% and 90% points. Its count includes its share of the bonds, so a formally empty shell has one too.", "What a shell has below the lowest energy that is counted, as in the 2s bands of N, O and F, is left out, so its count can be short.", "Energies are from the valence-band top, and states are counted down to −12 eV. A shell may have gaps between its marks, so its centre is a mean and needn't be a level. Weight in a distant band can pull a mark far out, and the centre too.", "The U lowers the filled states of the shell that it acts on and raises the empty ones, so these figures depend on its size.", "The shares of the highest filled and the lowest empty state are means over any states that are degenerate with them. Those within 0.3 eV can differ, since a flatter band nearby can outweigh that state.", "The rest of the states lies in shells that aren't named, such as most elements' outer s, or in no orbital, as between the atoms. Most metals' empty p shells aren't projected on, so their neighbours' counts and shares take in part of that weight.", "The remaining notes are on the crystal's structure and ground state.", "In our tests on five chlorides and bromides, the gap in r²SCAN with a U was up to 1.5 eV too narrow. We have tested no fluoride, whose gap may be several eV too narrow.", "r²SCAN+U can choose the wrong magnetic order, or give one to a crystal that really has none."], "caution": "The crystal's structure or ground state is in some doubt; see the notes after the results.", "values": {"filled_shells": {"Cr 3d": {"electrons_per_atom": 4.2, "centre_eV": -1.82, "lower_mark_eV": -6.9, "upper_mark_eV": -0.2}, "Zr 4d": {"electrons_per_atom": 1.5, "centre_eV": -7.43, "lower_mark_eV": -8.7, "upper_mark_eV": -5.9}, "F 2p": {"electrons_per_atom": 5.6, "centre_eV": -6.47, "lower_mark_eV": -8.0, "upper_mark_eV": -5.4}}, "shares_within_0.3_eV_of_the_valence_band_top_percent": {"Cr 3d": 83, "F 2p": 9, "Zr 4d": 1, "the rest": 7}, "shares_within_0.3_eV_of_the_conduction_band_bottom_percent": {"Cr 3d": 80, "F 2p": 7, "Zr 4d": 4, "the rest": 8}, "shares_of_the_highest_filled_state_percent": {"Cr 3d": 81, "F 2p": 13, "the rest": 6}, "shares_of_the_lowest_empty_state_percent": {"Cr 3d": 80, "Zr 4d": 6, "F 2p": 5, "the rest": 9}}, "structure": {"cell": {"a": 5.701, "c": 8.592}, "sites": [["Cr", "2a", 0, 0, 0], ["Zr", "2b", 0, 0, 0.5], ["F", "4e", 0, 0, 0.2689], ["F", "8h", 0.2484, 0.2484, 0]], "relaxed_in": "r²SCAN+U (U = 1 eV on Cr)", "starting_structure": "a calculated one from the Materials Project"}, "ground_state": {"method": "r²SCAN+U", "program": "our DFT code", "energy_above_hull_meV_per_atom": 37, "magnetic_order": "antiferromagnetic"}, "notes_on_the_results": {"notes": ["The remaining notes are on the crystal's structure and ground state.", "The lowest calculated mixture of competing phases rests on the fitted energy of Cr, with which that metal's compounds are usually off by 0.1 eV for each of its atoms, and seldom by over 0.3. Alloys and other metal-rich compounds of Cr are left out in r²SCAN+U, and one of them might lower the mixture.", "The electrons with a U may settle in several states, and this is the lowest that a search found in this cell."]}, "run_times": {"this_property": ["Our DFT code, r²SCAN+U single point with density of states (16 atoms, 75 k-points, 700-point k-mesh for the density of states, spin-polarised): 33 s on 16 vCPUs (AMD EPYC)."]}}